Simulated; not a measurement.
{"formula": "C30H32N4O2S2", "space_group": "P-1", "property": "electric field gradients and quadrupole couplings", "method": {"name": "r²SCAN+rVV10", "program": "dft", "known_error": "In our tests on 74 crystals, 83 quadrupole couplings of various elements lay typically 10% from the measured ones, and within 25% four times in five, though small ones can be far off."}, "notes": ["The gradients are for atoms at rest. Vzz is the tensor's principal value of largest size. A coupling is the size of eQVzz/h, for the isotope's tabulated quadrupole moment Q (Stone, IAEA, INDC(NDS)-0833, 2021). A site's number counts its element's sites in the structure's order.", "Our tests had no ²H, and no ¹⁴N in a molecule. Where water or a CH₃, NH₃ or NH₄ group turns, a measured coupling is an average, and can be far smaller.", "The remaining notes are on the crystal's structure and ground state.", "In a crystal of molecules, the gap in r²SCAN+rVV10 was typically 35 to 45% narrower than by G₀W₀ in our tests."], "caution": "Some of these results are doubtful; see the notes after them.", "structure": {"cell": {"a": 7.732, "b": 9.207, "c": 9.783, "alpha": 97.84, "beta": 109.85, "gamma": 92.14}, "sites": [["C", "2i", 0.0615, 0.2487, 0.1969], ["C", "2i", 0.0743, 0.999, 0.0608], ["C", "2i", 0.1263, 0.3474, 0.3268], ["C", "2i", 0.1342, 0.1117, 0.1906], ["C", "2i", 0.1699, 0.3047, 0.8014], ["C", "2i", 0.2016, 0.4363, 0.919], ["C", "2i", 0.2127, 0.8337, 0.5424], ["C", "2i", 0.2315, 0.9445, 0.6594], ["C", "2i", 0.2707, 0.0844, 0.3187], ["C", "2i", 0.2882, 0.7016, 0.5674], ["C", "2i", 0.3256, 0.9204, 0.8019], ["C", "2i", 0.3265, 0.1904, 0.4438], ["C", "2i", 0.3845, 0.6775, 0.7107], ["C", "2i", 0.4012, 0.788, 0.8291], ["C", "2i", 0.4057, 0.5038, 0.169], ["H", "2i", 0.0439, 0.7216, 0.8982], ["H", "2i", 0.076, 0.3291, 0.6971], ["H", "2i", 0.0708, 0.4537, 0.3331], ["H", "2i", 0.0774, 0.456, 0.9452], ["H", "2i", 0.1084, 0.2093, 0.8293], ["H", "2i", 0.1577, 0.9059, 0.0668], ["H", "2i", 0.1427, 0.8513, 0.4304], ["H", "2i", 0.1737, 0.048, 0.6389], ["H", "2i", 0.2495, 0.5366, 0.8897], ["H", "2i", 0.2991, 0.2775, 0.7862], ["H", "2i", 0.281, 0.6186, 0.4752], ["H", "2i", 0.3343, 0.9813, 0.32], ["H", "2i", 0.3396, 1.0052, 0.8946], ["H", "2i", 0.4022, 0.4623, 0.6273], ["H", "2i", 0.4328, 0.1718, 0.5441], ["H", "2i", 0.4705, 0.7715, 0.9411], ["O", "2i", 0.3441, 0.4036, 0.0485], ["N", "2i", 0.2579, 0.3214, 0.4496], ["N", "2i", 0.4578, 0.5397, 0.7212], ["S", "2i", 0.3239, 0.6687, 0.1864]], "relaxed_in": "r²SCAN+rVV10", "starting_structure": "a measured one from the Crystallography Open Database"}, "values": {"sites": {"C1": {"Vzz_1e21_V_per_m2": 2.75, "asymmetry": 0.11}, "C2": {"Vzz_1e21_V_per_m2": 2.97, "asymmetry": 0.44}, "C3": {"Vzz_1e21_V_per_m2": 2.86, "asymmetry": 0.63}, "C4": {"Vzz_1e21_V_per_m2": 3.47, "asymmetry": 0.25}, "C5": {"Vzz_1e21_V_per_m2": 0.71, "asymmetry": 0.46}, "C6": {"Vzz_1e21_V_per_m2": 5.24, "asymmetry": 0.08}, "C7": {"Vzz_1e21_V_per_m2": 3.04, "asymmetry": 0.13}, "C8": {"Vzz_1e21_V_per_m2": 2.78, "asymmetry": 0.14}, "C9": {"Vzz_1e21_V_per_m2": 2.76, "asymmetry": 0.2}, "C10": {"Vzz_1e21_V_per_m2": 2.44, "asymmetry": 0.3}, "C11": {"Vzz_1e21_V_per_m2": 3.01, "asymmetry": 0.15}, "C12": {"Vzz_1e21_V_per_m2": 3.21, "asymmetry": 0.63}, "C13": {"Vzz_1e21_V_per_m2": -3.05, "asymmetry": 0.05}, "C14": {"Vzz_1e21_V_per_m2": 2.49, "asymmetry": 0.4}, "C15": {"Vzz_1e21_V_per_m2": -2.36, "asymmetry": 0.63}, "H1": {"Vzz_1e21_V_per_m2": 2.8, "asymmetry": 0.08, "isotope": "2H", "quadrupole_coupling_size_MHz": 0.193, "highest_NQR_line_MHz": 0.149}, "H2": {"Vzz_1e21_V_per_m2": 2.82, "asymmetry": 0.04, "isotope": "2H", "quadrupole_coupling_size_MHz": 0.195, "highest_NQR_line_MHz": 0.148}, "H3": {"Vzz_1e21_V_per_m2": 2.84, "asymmetry": 0.09, "isotope": "2H", "quadrupole_coupling_size_MHz": 0.196, "highest_NQR_line_MHz": 0.152}, "H4": {"Vzz_1e21_V_per_m2": 2.7, "asymmetry": 0.08, "isotope": "2H", "quadrupole_coupling_size_MHz": 0.187, "highest_NQR_line_MHz": 0.144}, "H5": {"Vzz_1e21_V_per_m2": 2.77, "asymmetry": 0.03, "isotope": "2H", "quadrupole_coupling_size_MHz": 0.192, "highest_NQR_line_MHz": 0.145}, "H6": {"Vzz_1e21_V_per_m2": 2.76, "asymmetry": 0.08, "isotope": "2H", "quadrupole_coupling_size_MHz": 0.19, "highest_NQR_line_MHz": 0.146}, "H7": {"Vzz_1e21_V_per_m2": 2.9, "asymmetry": 0.05, "isotope": "2H", "quadrupole_coupling_size_MHz": 0.201, "highest_NQR_line_MHz": 0.153}, "H8": {"Vzz_1e21_V_per_m2": 2.92, "asymmetry": 0.06, "isotope": "2H", "quadrupole_coupling_size_MHz": 0.202, "highest_NQR_line_MHz": 0.155}, "H9": {"Vzz_1e21_V_per_m2": 2.68, "asymmetry": 0.09, "isotope": "2H", "quadrupole_coupling_size_MHz": 0.185, "highest_NQR_line_MHz": 0.143}, "H10": {"Vzz_1e21_V_per_m2": 2.72, "asymmetry": 0.04, "isotope": "2H", "quadrupole_coupling_size_MHz": 0.188, "highest_NQR_line_MHz": 0.142}, "H11": {"Vzz_1e21_V_per_m2": 2.86, "asymmetry": 0.08, "isotope": "2H", "quadrupole_coupling_size_MHz": 0.198, "highest_NQR_line_MHz": 0.152}, "H12": {"Vzz_1e21_V_per_m2": 2.85, "asymmetry": 0.07, "isotope": "2H", "quadrupole_coupling_size_MHz": 0.197, "highest_NQR_line_MHz": 0.151}, "H13": {"Vzz_1e21_V_per_m2": 2.88, "asymmetry": 0.06, "isotope": "2H", "quadrupole_coupling_size_MHz": 0.199, "highest_NQR_line_MHz": 0.152}, "H14": {"Vzz_1e21_V_per_m2": 2.63, "asymmetry": 0.23, "isotope": "2H", "quadrupole_coupling_size_MHz": 0.182, "highest_NQR_line_MHz": 0.147}, "H15": {"Vzz_1e21_V_per_m2": 2.77, "asymmetry": 0.07, "isotope": "2H", "quadrupole_coupling_size_MHz": 0.191, "highest_NQR_line_MHz": 0.147}, "H16": {"Vzz_1e21_V_per_m2": 2.92, "asymmetry": 0.07, "isotope": "2H", "quadrupole_coupling_size_MHz": 0.202, "highest_NQR_line_MHz": 0.155}, "O": {"Vzz_1e21_V_per_m2": 16.1, "asymmetry": 0.38, "isotope": "17O", "quadrupole_coupling_size_MHz": 9.94, "highest_NQR_line_MHz": 2.91}, "N1": {"Vzz_1e21_V_per_m2": -8.71, "asymmetry": 0.26, "Vzz_axis": "at 58° to its shortest bond (to C)", "isotope": "14N", "quadrupole_coupling_size_MHz": 4.3, "highest_NQR_line_MHz": 3.51}, "N2": {"Vzz_1e21_V_per_m2": -6.64, "asymmetry": 0.6, "Vzz_axis": "at 87° to the line to its nearest atom, an H", "isotope": "14N", "quadrupole_coupling_size_MHz": 3.28, "highest_NQR_line_MHz": 2.95}, "S": {"Vzz_1e21_V_per_m2": 20.3, "asymmetry": 0.82, "isotope": "33S", "quadrupole_coupling_size_MHz": 34.1, "highest_NQR_line_MHz": 18.8}}}, "ground_state": {"method": "r²SCAN+rVV10", "program": "dft", "energy_above_hull_meV_per_atom": 184, "magnetic_order": "none"}, "notes_on_the_results": {"notes": ["By Löwdin's projections, N1's p orbital along the axis of Vzz holds 1.59 electrons, and the two across it 1.16 each on average; N2's p orbital along the axis of Vzz holds 1.56 electrons, and the two across it 1.24 each on average. These counts move charge from anions to cations, so they compare only between sites with like neighbours, and to about 0.03 electron. In our tests such counts followed large changes of a gradient, but not always those of about 10%.", "Where the asymmetry is near 1, Vzz's sign and axis say little.", "The remaining notes are on the crystal's structure and ground state.", "Its volume ends 6% smaller than in the measured structure from which it began. The calculation leaves out thermal and zero-point expansion."]}, "run_times": {"this_property": ["r²SCAN+rVV10 single point with electric field gradients (70 atoms, 75 k-points): 35 s on 16 vCPUs (Intel Xeon).", "r²SCAN+rVV10 single point (70 atoms, 75 k-points): 74 s on 16 vCPUs (Intel Xeon).", "Together these used 29 vCPU-minutes."]}}